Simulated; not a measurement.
{"formula": "Na3La2PaSe6", "space_group": "C2/m", "property": "orbital make-up of the electronic states", "method": {"name": "r²SCAN+rVV10, with Löwdin's projections of the states", "program": "our DFT code", "known_error": "In our tests on 61 crystals, our DFT code and VASP agreed within 0.05 eV on a centre and 1 point on a share nine times in ten, but another choice of orbitals often changes a share by 10 to 60% of itself, and typically moves a centre by 0.1 eV, or by 0.3 for an early metal's d and 0.7 for a metal's p."}, "notes": ["Our DFT code projects the states on free atoms' orbitals, made orthogonal by Löwdin's method, and our own script averages over energy, so counts and shares are approximate.", "A shell's centre is the mean energy of the middle 80% of its filled states, over all its element's atoms, and its marks are the means around their 10% and 90% points. Its count includes its share of the bonds, so a formally empty shell has one too.", "Energies are from the Fermi level, and states are counted down to −12 eV, or −17 for La 5d, Pa 6d and Se 4p. A shell may have gaps between its marks, so its centre is a mean and needn't be a level. Weight in a distant band can pull a mark far out, and the centre too.", "In reality the 5f states of Pa are much changed by spin–orbit coupling and by correlation, which are left out, so their figures are only a rough guide.", "Densities of states are of both spins, and are converged to about 5%, except beside narrow peaks and in dips. Those at the Fermi level are averaged over about 0.1 eV, so beside a steep edge they take in its tail.", "The rest of the states lies in shells that aren't named, such as most elements' outer s, or in no orbital, as between the atoms. Most metals' empty p shells aren't projected on, so their neighbours' counts and shares take in part of that weight.", "The d shells of La and Pa are wide enough to take in part of the neighbours' states, so their weight in the filled states and at the Fermi level can be too high.", "The f shell of La is empty in the free atom, so its count is mixed in from other states, and its weight in the filled states and at the Fermi level depends much on the projection.", "These states are calculated without spin–orbit coupling, which would split Se 4p.", "The remaining notes are on the crystal's structure and ground state.", "Few compounds of Pa have been made, so a missing competing phase is likelier than usual.", "A partly filled 5f shell has several states in r²SCAN, and a calculation can end in one that is up to 0.1 eV per atom above the lowest, with another gap and another ranking of the magnetic orders.", "r²SCAN puts the filled 5f levels of protactinium too high and the empty ones too low, which can close a gap.", "r²SCAN+rVV10 can give a metal moments that are too large, or that the real one lacks, and can choose the wrong order."], "caution": "The crystal's structure or ground state is in some doubt; see the notes after the results.", "structure": {"cell": {"a": 7.414, "b": 12.856, "c": 7.305, "beta": 109.81}, "sites": [["Na", "2a", 0, 0, 0], ["Na", "4g", 0, 0.3314, 0], ["La", "4h", 0, 0.1652, 0.5], ["Pa", "2d", 0, 0.5, 0.5], ["Se", "4i", 0.259, 0, 0.7433], ["Se", "8j", 0.2422, 0.3378, 0.7434]], "relaxed_in": "r²SCAN+rVV10", "starting_structure": "a calculated one from the Alexandria database"}, "values": {"filled_shells": {"La 5d": {"electrons_per_atom": 1.8, "centre_eV": null, "lower_mark_eV": null, "upper_mark_eV": -1.6}, "La 4f": {"electrons_per_atom": 0.2, "centre_eV": -3.28, "lower_mark_eV": -4.4, "upper_mark_eV": -1.8}, "Pa 6d": {"electrons_per_atom": 2.3, "centre_eV": null, "lower_mark_eV": null, "upper_mark_eV": -2.8}, "Pa 5f": {"electrons_per_atom": 1.9, "centre_eV": -1.16, "lower_mark_eV": -3.6, "upper_mark_eV": -0.1}, "Se 4p": {"electrons_per_atom": 4.7, "centre_eV": -3.86, "lower_mark_eV": -4.9, "upper_mark_eV": -3.0}}, "states_at_the_fermi_level_per_eV_per_atom": 0.47, "mean_states_per_eV_per_atom_in_ranges_from_the_fermi_level": {"−1.5 to 0 eV": 0.11, "−0.3 to 0 eV": 0.27, "0 to 0.3 eV": 0.45, "0 to 1.5 eV": 1.81}, "shares_at_the_fermi_level_percent": {"Pa 5f": 47, "La 5d": 29, "Pa 6d": 9, "Se 4p": 7, "La 4f": 3, "the rest": 5}, "states_at_the_fermi_level_per_eV_per_atom_of_its_element": {"La 5d": 0.8, "La 4f": 0.085, "Pa 6d": 0.52, "Pa 5f": 2.64, "Se 4p": 0.062}}, "ground_state": {"method": "r²SCAN+rVV10", "program": "our DFT code", "energy_above_hull_meV_per_atom": 29, "magnetic_order": "antiferromagnetic", "kind_of_order_is_decided_in_this_method": false}, "notes_on_the_results": {"notes": ["Part of La 5d lies far down, among the s bands, which pull its lower mark down to −11.5 eV, and can pull its centre too, which comes out at −4.53 eV, so neither is given as a value.", "Part of Pa 6d lies far down, among the s bands, which pull its lower mark down to −13.7 eV, and can pull its centre too, which comes out at −5.24 eV, so neither is given as a value.", "Within 1.5 eV of the Fermi level the density of states, per eV and atom and averaged over about 0.1 eV, is highest (5.72) at +1.45 eV. Unaveraged, it is under 0.002, as in a gap or a very light band, from about −2.72 to −0.62 eV.", "The remaining notes are on the crystal's structure and ground state.", "The ground state's moments on protactinium are the spins alone, without the orbital moments that spin–orbit coupling brings. The real moments on protactinium, and their order, may be quite different, or they may vanish.", "The magnetic order is undecided, since the lowest states are too close to rank with confidence."]}, "run_times": {"this_property": ["Our DFT code, r²SCAN+rVV10 single point with density of states (24 atoms, 108 k-points, 605-point k-mesh for the density of states, spin-polarised): 11 min on 16 vCPUs (Intel Xeon)."]}}